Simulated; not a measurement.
{"formula": "Ca2LaSe3", "space_group": "Immm", "property": "plasma frequency and Fermi velocity", "method": {"name": "r²SCAN+rVV10", "program": "The DFT code and BoltzTraP2 26.3.1", "known_error": "In our tests on 28 metals, its plasma frequencies missed the measured ones by 13% in the median and were mostly too high, most of all in the magnets Fe and FeSn, at 1.7 and 2.6 times the measured."}, "notes": ["BoltzTraP2 interpolated the bands from 221 irreducible k-points. The sums over the Fermi surface are at 300 K, without spin–orbit coupling. The plasma frequency is Drude's, unscreened. All electrons are taken to have one mean free path λ, which isn't calculated. Correlations that make electrons heavier are left out."], "structure": {"cell": {"a": 4.194, "b": 5.978, "c": 12.703}, "sites": [["Ca", "4i", 0, 0, 0.3334], ["La", "2a", 0, 0, 0], ["Se", "2d", 0.5, 0, 0.5], ["Se", "4j", 0.5, 0, 0.1727]], "relaxed_in": "r²SCAN+rVV10", "starting_structure": "a calculated one from the Alexandria database"}, "values": {"plasma_frequency_eV": 3.4, "rms_fermi_velocity_1e5_m_per_s": 5.95, "resistivity_times_mean_free_path_1e-16_ohm_m2": 26.1, "lowest_plasma_frequency_eV": 3.27, "highest_plasma_frequency_eV": 3.54, "resistivity_times_mean_free_path_along_best_axis_1e-16_ohm_m2": 25.4, "resistivity_times_mean_free_path_along_worst_axis_1e-16_ohm_m2": 27.7}, "ground_state": {"method": "r²SCAN+rVV10", "program": "dft", "energy_above_hull_meV_per_atom": 53, "magnetic_order": "none"}, "notes_on_the_results": {"notes": ["The plasma frequency is 3.54 eV along b, 3.40 along a and 3.27 along c, with a root mean square of 3.40. On their own k-mesh, these sums have 0.33 states per eV and atom at the Fermi level.", "The resistivity times λ is 25.4 × 10⁻¹⁶ Ω m² along a, 25.5 along b and 27.7 along c, with a harmonic mean of 26.1."]}, "run_times": {"this_property": ["r²SCAN+rVV10 single point with band energies (6 atoms, 320 k-points, bands at 93 k-points): 25 s on 4 vCPUs (Intel Xeon).", "r²SCAN+rVV10 single point with band energies, 2 runs (6 atoms, 320 k-points): 12 s (bands at 221 k-points) and 18 s (bands at 320 k-points) on 16 vCPUs (Intel Xeon).", "BoltzTraP2, band interpolation and Boltzmann transport, 2 runs (6 atoms, 3 bands): 2 s (93 irreducible k-points) and 5 s (221 irreducible k-points) on 4 vCPUs (AMD EPYC).", "Together these used 10 vCPU-minutes."]}}